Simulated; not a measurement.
{"formula": "Ca12Bi4PN3", "space_group": "Im-3m", "property": "infrared spectrum", "method": {"name": "r²SCAN+rVV10, from the harmonic vibrations at Γ and the Born charges, with the response to a field in r²SCAN", "program": "dft", "known_error": "In our tests of r²SCAN on 200 measured infrared and Raman lines of 41 crystals, half of the frequencies were within 1.6% and nine in ten within 7%, soft ones worst, but no intensity was compared with a measurement."}, "notes": ["Only a few kinds of bond are examined in naming a mode's motion, so it may also stretch others.", "The lines are at their harmonic, transverse frequencies. Stability away from Γ wasn't calculated. Intensities are areas, averaged over directions and for a mole of the formula as it's written. A relative one has the largest as 100, and is null where symmetry forbids the line. Only the main shares of the kinetic energy are given.", "The remaining notes are on the crystal's structure and ground state.", "The ground state's two gaps alone don't show whether spin–orbit coupling has inverted the bands.", "Without spin–orbit coupling, the gap in r²SCAN+rVV10 of a compound of Pb, Bi or Po can be far wider than the real one, as it is in PbTe and Bi₂Te₃.", "With spin–orbit coupling a gap in r²SCAN+rVV10 is usually too narrow, unless the bands are inverted, so it needn't be nearer the real one than the gap without."], "caution": "Some of these results are doubtful; see the notes after them.", "structure": {"cell": {"a": 9.985}, "sites": [["Ca", "12d", 0.25, 0, 0.5], ["Ca", "12e", 0.2666, 0, 0], ["Bi", "8c", 0.25, 0.25, 0.25], ["P", "2a", 0, 0, 0], ["N", "6b", 0, 0.5, 0.5]], "relaxed_in": "r²SCAN+rVV10", "starting_structure": "a calculated one from the Alexandria database"}, "values": {"infrared_active_lines": 8, "strongest_line_cm-1": 261, "its_intensity_km_per_mol": 9686, "total_intensity_km_per_mol": 19483, "highest_polar_longitudinal_frequency_cm-1": 491, "lines": [{"frequency_cm-1": 45, "symmetry": "T1g", "relative_intensity": null, "raman_active": false, "kinetic_energy": "Ca 100%"}, {"frequency_cm-1": 60, "symmetry": "Eu", "relative_intensity": null, "raman_active": false, "kinetic_energy": "Bi 100%"}, {"frequency_cm-1": 63, "symmetry": "A2u", "relative_intensity": null, "raman_active": false, "kinetic_energy": "Bi 100%"}, {"frequency_cm-1": 67, "symmetry": "T2u", "relative_intensity": null, "raman_active": false, "kinetic_energy": "Bi 99%"}, {"frequency_cm-1": 69, "symmetry": "T1u", "relative_intensity": 0, "raman_active": false, "kinetic_energy": "Bi 99%"}, {"frequency_cm-1": 89, "symmetry": "T1u", "relative_intensity": 25, "raman_active": false, "kinetic_energy": "Ca 56%, Bi 40%"}, {"frequency_cm-1": 120, "symmetry": "T1u", "relative_intensity": 4, "raman_active": false, "kinetic_energy": "Ca 93%"}, {"frequency_cm-1": 124, "symmetry": "T2g", "relative_intensity": null, "raman_active": true, "kinetic_energy": "Ca 100%"}, {"frequency_cm-1": 126, "symmetry": "T2u", "relative_intensity": null, "raman_active": false, "kinetic_energy": "Ca 100%"}, {"frequency_cm-1": 141, "symmetry": "T2u", "relative_intensity": null, "raman_active": false, "kinetic_energy": "Ca 98%"}, {"frequency_cm-1": 153, "symmetry": "T1g", "relative_intensity": null, "raman_active": false, "kinetic_energy": "Ca 100%"}, {"frequency_cm-1": 158, "symmetry": "A2g", "relative_intensity": null, "raman_active": false, "kinetic_energy": "Ca 100%", "motion": "stretches Ca–N"}, {"frequency_cm-1": 176, "symmetry": "T1u", "relative_intensity": 7, "raman_active": false, "kinetic_energy": "Ca 74%, P 23%"}, {"frequency_cm-1": 216, "symmetry": "T1u", "relative_intensity": 2, "raman_active": false, "kinetic_energy": "Ca 88%", "motion": "stretches Ca–N"}, {"frequency_cm-1": 216, "symmetry": "Eg", "relative_intensity": null, "raman_active": true, "kinetic_energy": "Ca 100%"}, {"frequency_cm-1": 232, "symmetry": "T2g", "relative_intensity": null, "raman_active": true, "kinetic_energy": "Ca 100%"}, {"frequency_cm-1": 261, "symmetry": "T1u", "relative_intensity": 100, "raman_active": false, "kinetic_energy": "N 87%", "motion": "stretches Ca–N"}, {"frequency_cm-1": 326, "symmetry": "Eg", "relative_intensity": null, "raman_active": true, "kinetic_energy": "Ca 100%"}, {"frequency_cm-1": 338, "symmetry": "A1g", "relative_intensity": null, "raman_active": true, "kinetic_energy": "Ca 100%"}, {"frequency_cm-1": 347, "symmetry": "T2u", "relative_intensity": null, "raman_active": false, "kinetic_energy": "N 98%", "motion": "stretches Ca–N"}, {"frequency_cm-1": 358, "symmetry": "T1u", "relative_intensity": 9, "raman_active": false, "kinetic_energy": "P 64%, Ca 34%"}, {"frequency_cm-1": 467, "symmetry": "T1u", "relative_intensity": 54, "raman_active": false, "kinetic_energy": "N 92%", "motion": "stretches Ca–N"}]}, "ground_state": {"method": "r²SCAN+rVV10", "program": "dft", "energy_above_hull_meV_per_atom": 30, "magnetic_order": "none"}, "notes_on_the_results": {"notes": ["By symmetry, the optical modes are A1g + 2Eg + 2T2g, seen in Raman spectra alone; 8T1u, seen in infrared spectra alone; and A2g + A2u + Eu + 2T1g + 4T2u, seen in neither.", "The Born charges, as means over directions and each element's atoms, are 2.48 for Ca, −3.17 for Bi, −3.84 for P and −4.40 for N. A flat surface's strongest phonon polariton, at which the permittivity is −1, lies at 489 cm⁻¹, and most of its motion is that of lines of higher frequency than the one at 261 cm⁻¹.", "Spin–orbit coupling more than halves the gap in r²SCAN+rVV10, so these values, which leave it out, may be far off."]}, "run_times": {"this_property": ["r²SCAN+rVV10 finite-difference Γ-point phonons with their ground state (20 atoms, 5×5×5 k-mesh): 4.9 min on 16 vCPUs (Intel Xeon).", "r²SCAN DFPT permittivity and Born charges with their ground state (20 atoms, 5×5×5 k-mesh, 7×7×7 k-mesh for the density and further k-points of its own for the field's response): 3.6 min on 16 vCPUs (Intel Xeon).", "Together these used 2.3 vCPU-hours."]}}